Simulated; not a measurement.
{"formula": "TlTaS3", "space_group": "Pnma", "property": "point defect", "of": {"defect": "V on Ta's site"}, "method": {"name": "r²SCAN supercell at one k-point, searched from several starting structures in PBEsol, corrected for its size, and set against HSE06's band edges", "program": "VASP 6.6.1, with our DFT code for the band edges and the permittivity, and pydefect 0.10.1 for the correction", "known_error": "Twenty-nine levels of Ti to Cu, nearly all in tetrahedral semiconductors, were 0.2 eV from measured ones on average, but both in gaps of over 3.5 eV were 0.8 too high; formation energies were 0.5 eV off for Schottky and Frenkel pairs, nearly all in halides, and a like calculation of neutral oxygen vacancies was 0.8 eV off."}, "notes": ["Charges from +2 to −2 were calculated, in a supercell of 60 atoms whose images lie 10.0 Å apart. There, at one mean-value k-point, away from Γ, VASP relaxed 25 defect structures with PBEsol, and then, with r²SCAN, the best at each charge that the defect held. A relaxation stops, often at its first step in the second functional, once it is predicted to gain under 4 meV more in the first or 8 meV in the second, and that gain is counted. One that runs out of steps may have up to 50 meV left. The size correction (after Kumagai and Oba) uses a static permittivity of 20 to over 200 by axis.", "An electron that might trap itself beside it wasn't sought. This V has no valence electron left to give once the defect's charge is 0, so at +2 the further holes are on the host's atoms. Only the nearest neighbours are listed, so longer bonds may be left out."], "caution": "Some of these results are doubtful; see the notes after them.", "values": {"host_band_gap_eV": 1.09, "stable_charges": [2, 0, -1], "further_charges_may_be_stable": true, "transition_levels": [{"charges": "+2/0", "above_valence_band_eV": 0.41, "below_conduction_band_eV": 0.69}, {"charges": "0/-1", "above_valence_band_eV": 0.51, "below_conduction_band_eV": 0.58}], "formation_energy_with_fermi_level_at_valence_band_top_eV": {"+2": -0.21, "+1": 0.2, "0": 0.6, "-1": 1.12, "-2": 2.7}, "formation_energy_with_fermi_level_in_mid_gap_eV": 0.57, "growth_for_these_energies": {"favours_the_defect": "most", "chemical_potentials_from_elements_at_0_K_eV": {"V": -3.01, "Ta": -3.72}, "in_equilibrium_with": ["solid VS₄ from the Materials Project", "solid V₅S₈ from the Materials Project", "solid Tl₃VS₄ from the Materials Project"]}, "unpaired_electrons": {"+2": 0, "0": 0, "-1": 1}, "capture_of_a_carrier": {"charge_before": 0, "captures": "electron", "zero_phonon_line_eV": 0.58, "relaxation_energy_eV": 0.37, "mean_phonon_energy_meV": 32, "huang_rhys_factor": 11.6, "classical_barrier_to_nonradiative_capture_eV": 0.03, "emission_peak_if_radiative_eV": null, "emission_width_at_300_K_eV": null}}, "structure": {"cell": {"a": 9.34, "b": 3.519, "c": 14.456}, "sites": [["Tl", "4c", 0.0253, 0.25, 0.1726], ["Ta", "4c", 0.3389, 0.25, 0.9305], ["S", "4c", 0.2461, 0.25, 0.7875], ["S", "4c", 0.3082, 0.25, 0.5], ["S", "4c", 0.479, 0.25, 0.0982]], "relaxed_in": "r²SCAN", "starting_structure": "a measured one from the Crystallography Open Database"}, "ground_state": {"method": "r²SCAN", "program": "our DFT code", "energy_above_hull_meV_per_atom": 0, "magnetic_order": "none"}, "notes_on_the_results": {"notes": ["Aligned by the mean electrostatic potential, HSE06's valence-band top lies 0.21 eV below r²SCAN's, and its conduction-band bottom 0.16 eV above r²SCAN's, whose gap is 0.73 eV with the supercell's settings. These values leave out spin–orbit coupling, which hardly changes the ground state's gap. Unless it is said below, a deep level stays put while those edges move, so its depth changes by that edge's shift.", "The level (+2/0) takes more than one electron at once, but there the charge +1 lies 0.00 eV higher, so near that a negative U isn't shown.", "At a charge of 0, it has 5 S at 2.09 to 2.52 Å, where Ta had 5 S at 2.24 to 2.48 Å. At a charge of −1, with one unpaired electron and 80% of the atoms' spin on one V, it has 5 S at 2.12 to 2.48 Å, where Ta had 5 S at 2.24 to 2.48 Å. At a charge of +2, it has 5 S at 2.13 to 2.44 Å, where Ta had 5 S at 2.24 to 2.48 Å (of which 1 S is now 3.29 Å away), and lies 0.9 Å off the site, and one S atom has moved 1.1 Å towards the defect's site, and two S have formed a bond of 2.05 Å.", "At a charge of 0 the defect can capture an electron from the conduction-band bottom, which frees 0.58 eV. The atoms then move, by 4.0 amu^½ Å in mass-weighted distance, and give 0.37 eV to phonons, so the emission peaks at 0.21 eV. Of that relaxation, 0.17 eV is the correction for the cell's size, mostly for the ions' polarisation beyond it. The motion and its forces are only those within the cell. By the forces that set off that motion, the phonons' mean energy is 32 meV, and so the Huang–Rhys factor is 12. That makes the band 0.26 eV wide at half its height in the cold, and 0.35 eV at 300 K. The two states' parabolas cross 0.03 eV up, which is the classical barrier to capture without light. Any error in HSE06's gap passes into these energies. Stiff modes rule the phonons' mean energy, so the Huang–Rhys factor is a lower bound. This isn't the light of a transition within V's own d or f shells, which wasn't calculated. By these energies so much of what the capture frees goes to phonons that it would hardly give light, so its peak and width are only for information. In our tests in GaN, this method's emission peaks were 0.15 to 0.9 eV too low.", "Where V has a partly filled d or f shell, its levels are less sure, since r²SCAN misplaces such a shell. At a charge of −2 a state with two unpaired electrons lay lowest in PBEsol, but had some of its charge in a band. So the one that was kept, with no unpaired electrons, may be an excited state, and that charge more stable than it seems.", "With the Fermi level less than 0.10 eV above the valence-band top its energy is below zero, so it would form until it had pushed the Fermi level back.", "The remaining notes are on the crystal's structure and ground state.", "Without spin–orbit coupling, a narrow gap in r²SCAN of a compound of Sb, Te, Hg or Tl can be too wide as well as too narrow."]}, "run_times": {"this_property": ["Our DFT code, r²SCAN single point (20 atoms, 20 k-points): 9 s on 4 vCPUs (AMD EPYC).", "Our DFT code, r²SCAN single point (20 atoms, 84 k-points): 19 s on 4 vCPUs (AMD EPYC).", "Our DFT code, HSE06 single point with band energies (20 atoms, 32 k-points, bands at 3 k-points): 2.1 min on 32 vCPUs (AMD EPYC).", "Our DFT code, HSE06 single point (20 atoms, 32 k-points): 93 s on 32 vCPUs (AMD EPYC).", "Our DFT code, r²SCAN single point with band energies (20 atoms, 48 k-points, bands at 4 k-points): 17 s on 4 vCPUs (AMD EPYC).", "Our DFT code, r²SCAN DFPT Γ-point phonons, permittivity and Born charges with their ground state (20 atoms, 84 k-points, 384-point k-mesh for the density and further k-points of its own for the field's response): 4.6 min on 16 vCPUs (AMD EPYC).", "Our DFT code, r²SCAN DFPT Γ-point phonons with their ground state (20 atoms, 330 k-points): 4.2 min on 16 vCPUs (AMD EPYC).", "pydefect, finite-size charge corrections, 33 runs: 3 to 14 s each on 4 vCPUs, summing to 2.8 min.", "Its runs, timed or not, include those on the perfect crystal, and any on an element, but not those behind its hull of competing phases."]}}